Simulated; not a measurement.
{"formula": "AgBO2", "space_group": "Cc", "property": "band gap under pressure", "method": {"name": "r²SCAN, from cells of slightly less and more volume with the shape and atoms relaxed, at 0 K", "program": "dft", "known_error": "In our tests of r²SCAN on nine mostly stiff crystals without moments, the gap's dE/d ln V was on average 1.0 eV from the measured one and its dE/dP 7 meV per GPa, though a soft crystal's error per GPa can be many times that."}, "notes": ["The remaining notes are on the crystal's structure and ground state.", "r²SCAN puts Cu's and Ag's filled d levels too high, so such a compound's gap is typically 0.8 to 1.5 eV too narrow, and can close."], "caution": "The crystal's structure or ground state is in some doubt; see the notes after the results.", "structure": {"cell": {"a": 4.263, "b": 12.31, "c": 4.413, "beta": 99.51}, "sites": [["Ag", "4a", 0, 0.2405, 0], ["B", "4a", 0.1445, 0.0493, 0.6115], ["O", "4a", 0.0832, 0.0366, 0.2938], ["O", "4a", 0.2612, 0.1445, 0.7315]], "relaxed_in": "r²SCAN", "starting_structure": "a calculated one from the Open Quantum Materials Database"}, "values": {"gap_slope_with_pressure_meV_per_GPa": 233, "gap_slope_with_log_volume_eV": -2.45, "least_direct_gap_slope_with_log_volume_eV": -1.77, "hydrostatic_bulk_modulus_GPa": 10.5}, "ground_state": {"method": "r²SCAN", "program": "dft", "energy_above_hull_meV_per_atom": 63, "band_gap_eV": 1.69, "magnetic_order": "none"}, "notes_on_the_results": {"notes": ["With 2% less and more volume (steps of 0.02 in ln V), and the shape and atoms relaxed, the pressure changes by +0.17 and −0.25 GPa, which is a bulk modulus of 10.5 GPa. Each 1% of volume changes a by 1.41%, b by −0.25% and c by −0.02%, and the angles too.", "The r²SCAN gap changes by +48 meV when squeezed and by −50 meV when stretched, so dE/d ln V is −2.45 eV and dE/dP is 233.0 meV per GPa.", "The least direct gap changes by +36 meV when squeezed and by −35 meV when stretched, so its dE/d ln V is −1.77 eV and its dE/dP is 168.5 meV per GPa.", "The remaining notes are on the crystal's structure and ground state.", "Another structure of this formula, one from the Materials Project in space group Pbcn, lies 63 meV per atom below the crystal."]}, "run_times": {"this_property": ["r²SCAN relaxation in a fixed cell, 9 runs (8 atoms, 315 k-points): from 9 s (2 steps) to 19 s (5 steps) on 16 vCPUs (AMD EPYC), summing to 2.2 min.", "r²SCAN single point with band energies, 3 runs (8 atoms, 80 k-points, bands at 65 k-points): 9 to 11 s each on 4 vCPUs (AMD EPYC), summing to 30 s.", "Together these used 38 vCPU-minutes."]}}